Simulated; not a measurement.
{"formula": "MgAu5Zn4", "space_group": "P4/mmm", "property": "orbital make-up of the electronic states", "method": {"name": "r²SCAN, with Löwdin's projections of the states", "program": "our DFT code", "known_error": "In our tests on 61 crystals, our DFT code and VASP agreed within 0.05 eV on a centre and 1 point on a share nine times in ten, but another choice of orbitals often changes a share by 10 to 60% of itself, and typically moves a centre by 0.1 eV, or by 0.3 for an early metal's d and 0.7 for a metal's p."}, "notes": ["Our DFT code projects the states on free atoms' orbitals, made orthogonal by Löwdin's method, and our own script averages over energy, so counts and shares are approximate.", "A shell's centre is the mean energy of the middle 80% of its filled states, over all its element's atoms, and its marks are the means around their 10% and 90% points. Its count includes its share of the bonds, so a formally empty shell has one too.", "In our tests against measurement (in arXiv:1505.05245 and arXiv:2007.11150), r²SCAN put the d states of Zn and Cd 1.6 to 3.2 eV too high.", "Energies are from the Fermi level, and states are counted down to −12 eV, or −17 for Zn 3d. A shell may have gaps between its marks, so its centre is a mean and needn't be a level. Weight in a distant band can pull a mark far out, and the centre too.", "Densities of states are of both spins, and are converged to about 5%, except beside narrow peaks and in dips. Those at the Fermi level are averaged over about 0.1 eV, so beside a steep edge they take in its tail.", "These states are calculated without spin–orbit coupling, which would split Au 5d."], "caution": "Some of these results are doubtful; see the notes after them.", "structure": {"cell": {"a": 3.165, "c": 15.959}, "sites": [["Mg", "1a", 0, 0, 0], ["Au", "1d", 0.5, 0.5, 0.5], ["Au", "2h", 0.5, 0.5, 0.1087], ["Au", "2h", 0.5, 0.5, 0.3039], ["Zn", "2g", 0, 0, 0.2061], ["Zn", "2g", 0, 0, 0.4015]], "relaxed_in": "r²SCAN", "starting_structure": "a calculated one from the Alexandria database"}, "values": {"filled_shells": {"Au 5d": {"electrons_per_atom": 9.8, "centre_eV": -5.13, "lower_mark_eV": -7.0, "upper_mark_eV": -3.8}, "Zn 3d": {"electrons_per_atom": 10.0, "centre_eV": -7.92, "lower_mark_eV": -8.3, "upper_mark_eV": -6.8}}, "states_at_the_fermi_level_per_eV_per_atom": 0.23, "mean_states_per_eV_per_atom_in_ranges_from_the_fermi_level": {"−1.5 to 0 eV": 0.26, "−0.3 to 0 eV": 0.23, "0 to 0.3 eV": 0.23, "0 to 1.5 eV": 0.23}, "shares_at_the_fermi_level_percent": {"Au 5d": 11, "Zn 3d": 1, "the rest": 88}, "states_at_the_fermi_level_per_eV_per_atom_of_its_element": {"Au 5d": 0.05, "Zn 3d": 0.004}}, "ground_state": {"method": "r²SCAN", "program": "our DFT code", "energy_above_hull_meV_per_atom": 10, "magnetic_order": "none"}, "notes_on_the_results": {"notes": ["Within 1.5 eV of the Fermi level the density of states, per eV and atom and averaged over about 0.1 eV, is highest (0.28) at −1.25 eV. Within 1.5 eV of the Fermi level it is lowest (0.21) at +0.40 eV.", "The rest of the states lies in shells that aren't named, such as most elements' outer s, or in no orbital, as between the atoms. At the Fermi level it is so large that the named shells are a poor description. Most metals' empty p shells aren't projected on, so their neighbours' counts and shares take in part of that weight."]}, "run_times": {"this_property": ["Our DFT code, r²SCAN single point with density of states (10 atoms, 363 k-points, 2,205-point k-mesh for the density of states): 17 s on 16 vCPUs (AMD EPYC)."]}}